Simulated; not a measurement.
{"formula": "BaZnGaF7", "space_group": "P2_1/c", "property": "point defect", "of": {"defect": "interstitial H"}, "method": {"name": "r²SCAN supercell at one k-point, searched from several starting structures in PBEsol, relaxed in VASP, given its energies by single points in our DFT code, corrected for its size, and set against HSE06's band edges", "program": "VASP 6.6.1 for the supercells' structures, with our DFT code for their energies, our DFT code for the band edges and the permittivity, and pydefect 0.10.1 for the correction", "known_error": "Hydrogen's levels were 0.07 eV from measured ones on average in eight semiconductors, though in wide gaps it came out deep where a shallow state is also seen; formation energies were 0.5 eV off for Schottky and Frenkel pairs, nearly all in halides, and a like calculation of neutral oxygen vacancies was 0.8 eV off. All those tests but the oxygen vacancies' had VASP's energies for the supercells, and not our DFT code's. The cells weren't relaxed again in our DFT code, which would usually change the energies only slightly."}, "notes": ["Charges from +1 to −1 were calculated, in a supercell of 80 atoms whose images lie 10.1 Å apart. There, at one mean-value k-point, away from Γ, VASP relaxed twelve defect structures with PBEsol, and then, with r²SCAN, the best at each charge that the defect held. A relaxation stops, often at its first step in the second functional, once it is predicted to gain under 4 meV more in the first or 8 meV in the second, and that gain is counted. One that runs out of steps may have up to 50 meV left. The size correction (after Kumagai and Oba) uses a static permittivity of 8.1 to 10.3 by axis.", "Only its likeliest places were calculated, so a lower one may have been missed. Only the nearest neighbours are listed, so longer bonds may be left out. HSE06 often makes so wide a gap too narrow, by a few tenths of an eV or, in the widest, by over 2 eV, so levels may lie further from one edge or both than is given, and one just inside the true gap may be missed. The edges' error also passes into the formation energies of charged states, and of those with a shallow or localised carrier.", "The remaining notes are on the crystal's structure and ground state.", "The gap of a halide in r²SCAN is typically 25 to 35% too narrow, by our tests."], "values": {"host_band_gap_eV": 7.4, "stable_charges": [1, -1], "transition_levels": [{"charges": "+1/-1", "above_valence_band_eV": 5.6, "below_conduction_band_eV": 1.8}], "formation_energy_with_fermi_level_at_valence_band_top_eV": {"+1": -3.24, "-1": 7.96}, "formation_energy_with_fermi_level_in_mid_gap_eV": 0.46, "growth_for_these_energies": {"favours_the_defect": "most", "chemical_potentials_from_elements_at_0_K_eV": {"H": -0.71}, "in_equilibrium_with": ["H₂ gas at 1000 K and 1 bar"]}}, "structure": {"cell": {"a": 5.381, "b": 10.792, "c": 9.053, "beta": 94.91}, "sites": [["Ba", "4e", 0.2221, 0.1682, 0.0406], ["Zn", "4e", 0.1825, 0.5631, 0.1145], ["Ga", "4e", 0.31, 0.6204, 0.7388], ["F", "4e", 0.0152, 0.5209, 0.7254], ["F", "4e", 0.1106, 0.7329, 0.2096], ["F", "4e", 0.1509, 0.095, 0.5018], ["F", "4e", 0.2886, 0.5919, 0.5304], ["F", "4e", 0.3327, 0.6511, 0.9431], ["F", "4e", 0.4007, 0.2112, 0.7798], ["F", "4e", 0.4997, 0.5294, 0.2376]], "relaxed_in": "r²SCAN", "starting_structure": "a measured one from the Crystallography Open Database"}, "ground_state": {"method": "r²SCAN", "program": "our DFT code", "energy_above_hull_meV_per_atom": 0, "magnetic_order": "none"}, "notes_on_the_results": {"notes": ["Aligned by the mean electrostatic potential, HSE06's valence-band top lies 1.32 eV below r²SCAN's, and its conduction-band bottom 0.46 eV above r²SCAN's, whose gap is 5.62 eV with the supercell's settings. Unless it is said below, a deep level stays put while those edges move, so its depth changes by that edge's shift.", "The formation energies and levels are from single points in our DFT code with r²SCAN, at the same k-point, on the structures that VASP relaxed: the perfect cell's and the defect's at charges of +1, 0 and −1, and also as the trapped electron distorts it. The elements' energies are our DFT code's too, as the chemical potentials are. The structures, the spins, the orbitals that decide which states count and the relaxation that follows a capture are VASP's. So are r²SCAN's own gap and band edges above.", "The level (+1/−1) takes more than one electron at once (negative U), and there the charge 0 lies 0.23 eV higher with its electron self-trapped (and its self-interaction taken out).", "At a charge of +1, it has 2 F at 1.05 to 1.27 Å. At a charge of −1, it has 1 Ga at 1.52 Å, and one F atom has moved 0.9 Å away from it.", "The following capture's numbers are only for information, and aren't settled, since one of its two states is never stable. At a charge of 0 the defect can capture a hole from the valence-band top, which frees 5.83 eV. The atoms then move, by 4.4 amu^½ Å in mass-weighted distance, and give 2.61 eV to phonons, so the emission peaks at 3.22 eV. Of that relaxation, 0.55 eV is the correction for the cell's size, mostly for the ions' polarisation beyond it. The motion and its forces are only those within the cell. By the forces that set off that motion, the phonons' mean energy is 51 meV, and so the Huang–Rhys factor is 52. That makes the band 0.86 eV wide at half its height in the cold, and 0.99 eV at 300 K. The two states' parabolas cross 0.99 eV up, which is the classical barrier to capture without light. Any error in HSE06's gap passes into these energies. This capture is at the level (+1/0), 5.83 eV above the valence-band top and 1.57 eV below the conduction-band bottom. That isn't among the levels above, since the state at a charge of 0 misses being stable by 0.23 eV where it comes nearest. In that state the electron traps itself. 55% of its orbital is on one Ga, with 30% in all on four F nearby. The Ga's 6 bonds to F, of 1.86 to 1.98 Å, lengthen by between 0.07 and 0.49 Å. Another bond of 1.27 Å, between one F and one H, shortens by 0.18 Å.", "With the Fermi level at the valence-band top, the formation energy is 2.59 eV at a charge of 0. By these runs that charge is never stable.", "H₂ is taken as no richer than at 1000 K and 1 bar, and all else is at 0 K. Steam and hydrogen's other gaseous compounds are counted only as solids at 0 K, so in a crystal that hydrogen reduces easily the true formation energy is higher. With the Fermi level less than 3.24 eV above the valence-band top its energy is below zero, so it would form until it had pushed the Fermi level back."]}, "run_times": {"this_property": ["Our DFT code, r²SCAN single point (40 atoms, 24 k-points): 7 s on 16 vCPUs (AMD EPYC 9R45).", "Our DFT code, r²SCAN single point, 5 runs (1 k-point): from 53 s (81 atoms, charged cell) to 2.6 min (81 atoms, spin-polarised) on 4 vCPUs (Intel Xeon), summing to 7.0 min.", "Our DFT code, HSE06 single point with band energies (40 atoms, 12 k-points, bands at 1 k-point): 6.2 min on 16 vCPUs (Intel Xeon).", "Our DFT code, r²SCAN single point with band energies (40 atoms, 40 k-points, bands at 4 k-points): 14 s on 16 vCPUs (AMD EPYC).", "Our DFT code, r²SCAN DFPT Γ-point phonons, permittivity and Born charges with their ground state (40 atoms, 24 k-points, further k-points of its own for the field's response): 2.0 min on 16 vCPUs (AMD EPYC).", "pydefect, finite-size charge corrections, 18 runs: 2 to 3 s each on 4 vCPUs, summing to 39 s.", "Our DFT code, r²SCAN single point with band energies (40 atoms, 40 k-points, bands at 12 k-points): 2.1 min on 4 vCPUs (Intel Xeon).", "Its runs, timed or not, include those on the perfect crystal, and any on an element, but not those behind its hull of competing phases."]}}